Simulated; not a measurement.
{"formula": "Sr3Cu2O4Cl2", "space_group": "I4/mmm", "property": "magnetic ground state among collinear orders", "method": {"name": "r²SCAN+U (U = 3 eV on Cu)", "program": "dft", "known_error": "It can choose the wrong order, or give one to a crystal that really has none, and on three antiferromagnets of divalent Cu in our tests, r²SCAN with a U made the strongest coupling 1.3 to 1.9 times the measured one. Its competing phases and elements may have used any of our builds. Put on one zero, their energies agreed within 0.13 meV per atom in nine of ten, but about one magnetic run in fifty ended in another state."}, "notes": ["The moments are spins alone, and a site's is that within a sphere whose radius is about 0.4 of its atom's shortest bond.", "In our tests on ten oxides and oxychlorides of divalent Cu, the gap in r²SCAN with a U missed measured ones by 0.4 eV on average, and was from 1.0 too narrow to 0.4 too wide."], "caution": "Some of these results are doubtful; see the notes after them.", "values": {"magnetic_order": "antiferromagnetic", "kind_of_order_is_decided_in_this_method": true, "net_moment_μB_per_formula_unit": 0.0, "site_moments_μB": {"Cu": [0.56, -0.56]}, "list_of_orders": [{"order": "the ground state's order (spins opposed in all of the Cu–Cu pairs at 3.38 Å, all at 3.95 Å and half at 8.40 Å)", "energy_meV_per_magnetic_atom": -162}, {"order": "spins opposed in none of the Cu–Cu pairs at 3.38 Å, all at 3.95 Å and half at 8.40 Å", "energy_meV_per_magnetic_atom": -161}, {"order": "spins opposed in none of the Cu–Cu pairs at 3.38 Å, half at 3.95 Å and half at 8.40 Å", "energy_meV_per_magnetic_atom": -63}, {"order": "no moments", "energy_meV_per_magnetic_atom": -0.5}, {"order": "parallel spins (0.3 μB on Cu)", "energy_meV_per_magnetic_atom": 0}]}, "structure": {"cell": {"a": 3.95, "c": 22.615}, "sites": [["Sr", "2a", 0, 0, 0], ["Sr", "4e", 0, 0, 0.1499], ["Cu", "4e", 0, 0, 0.4252], ["O", "8g", 0, 0.5, 0.0761], ["Cl", "4e", 0, 0, 0.2977]], "relaxed_in": "r²SCAN+U (U = 3 eV on Cu)", "starting_structure": "a calculated one, made by putting other elements into a structure from the Materials Project or the Crystallography Open Database and relaxing it with the learned potential PET-OMat"}, "ground_state": {"method": "r²SCAN+U", "program": "dft", "energy_above_hull_meV_per_atom": 0}, "notes_on_the_results": {"notes": ["By their coarse meshes of k-points, the list's energies can be several meV off.", "Spins are opposed in all of the Cu–Cu pairs at 3.38 Å and in all at 3.95 Å. The pairs that O bridges at over 140° are Cu–O–Cu at 3.95 Å (178°), all opposed.", "This is the lowest state found from ten collinear starts. The list's distances and energies, per Cu, are from rougher runs with fewer k-points, on the structure relaxed from parallel spins. With the full k-points, and relaxed only where that promised a gain, this state lies 160 meV per Cu below parallel spins. Relaxing this order promised next to no gain, so its structure is the one to which the parallel start relaxed. The list leaves out further states, from 0.0 up. In the list, the states at −0.5 and 0 are metals.", "The electrons with a U may settle in several states, and this is the lowest that a search found in this cell."]}}